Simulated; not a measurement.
{"formula": "YCu5", "space_group": "F-43m", "property": "electric field gradients and quadrupole couplings", "method": {"name": "r²SCAN", "program": "dft", "known_error": "In our tests on 74 crystals, 83 quadrupole couplings of various elements lay typically 10% from the measured ones, and within 25% four times in five, though small ones can be far off."}, "notes": ["The gradients are for atoms at rest. Vzz is the tensor's principal value of largest size. A coupling is the size of eQVzz/h, for the isotope's tabulated quadrupole moment Q (Stone, IAEA, INDC(NDS)-0833, 2021). A site's number counts its element's sites in the structure's order."], "caution": "The crystal's structure or ground state is in some doubt; see the notes after the results.", "structure": {"cell": {"a": 6.978}, "sites": [["Y", "4a", 0, 0, 0], ["Cu", "4c", 0.25, 0.25, 0.25], ["Cu", "16e", 0.6236, 0.6236, 0.6236]], "relaxed_in": "r²SCAN", "starting_structure": "a calculated one from the Alexandria database"}, "values": {"sites": {"Y": {"Vzz_1e21_V_per_m2": 0.0}, "Cu1": {"Vzz_1e21_V_per_m2": 0.0}, "Cu2": {"Vzz_1e21_V_per_m2": -4.1, "asymmetry": 0.0, "Vzz_axis": "along ⟨111⟩", "isotope": "63Cu", "quadrupole_coupling_size_MHz": 21.8, "highest_NQR_line_MHz": 10.9}}}, "ground_state": {"method": "r²SCAN", "program": "dft", "energy_above_hull_meV_per_atom": 26, "magnetic_order": "none"}, "notes_on_the_results": {"notes": ["By Löwdin's projections, Cu2's d orbitals hold 9.75 electrons, and dxy + dx²−y² − (dxz + dyz)/2 − dz² is +0.01, with z along the axis of Vzz. These counts move charge from anions to cations, so they compare only between sites with like neighbours, and to about 0.03 electron. A positive imbalance makes Vzz more positive, but uneven p orbitals, which aren't counted, often outweigh it.", "The remaining notes are on the crystal's structure and ground state.", "The crystal lies 26 meV per atom above another structure of this formula, a measured one (COD 2106139) in space group P6/mmm."]}, "run_times": {"this_property": ["r²SCAN single point with electric field gradients, 2 runs (6 atoms): 16 s (13×13×13 k-mesh) and 28 s (17×17×17 k-mesh) on 4 vCPUs (AMD EPYC).", "r²SCAN single point (6 atoms, 1,024 k-points): 12 s on 4 vCPUs (AMD EPYC).", "Together these used 3.7 vCPU-minutes."]}}